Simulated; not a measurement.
{"material": "amorphous Co₆₆Ta₁₇B₁₁Ga₆", "nominal_atomic_percent": {"B": 11.0, "Co": 66.0, "Ga": 6.0, "Ta": 17.0}, "how_its_cells_were_made": "The learned potential PET-OMat-S 1.0 cooled 4 melts of about 100 atoms (starting temperature 3600 to 4200 K) at 100 to 120 K/ps, with its pressure corrected to DFT's, to 45% of their starting temperature, and then to 300 K in a few ps. VASP, in r²SCAN at one k-point, with collinear spin from a ferromagnetic start, then relaxed each glass's atoms and volume at 0 K. So fast a quench leaves more disorder than a real glass has, and the composition may really crystallise or unmix.", "cell": "Number 4 of 4. One cell's values scatter about the glass's.", "atoms_in_the_cell": {"B": 11, "Co": 66, "Ga": 6, "Ta": 17}, "structure": {"method": "A learned potential's quench, relaxed in r²SCAN by VASP.", "cubic_cell_side_angstrom": 10.495, "positions_angstrom": {"B": [[5.63, 9.08, 3.79], [0.6, 3.48, 4.57], [1.51, 1.53, 2.33], [10.47, 6.82, 1.04], [3.62, 3.84, 3.17], [1.25, 3.55, 10.04], [8.7, 4.88, 6.71], [8.88, 2.32, 2.29], [2.57, 5.25, 3.64], [3.12, 7.43, 1.62], [6.27, 7.64, 8.42]], "Co": [[8.36, 1.62, 4.58], [8.52, 6.39, 1.17], [2.2, 7.35, 9.95], [0.21, 2.88, 1.13], [2.51, 7.31, 3.62], [0.38, 4.36, 6.48], [4.24, 8.08, 5.04], [9.85, 6.7, 6.99], [3.4, 0.29, 9.28], [6.45, 3.3, 9.96], [2.04, 0.19, 7.38], [10.26, 4.94, 0.18], [8.42, 0.32, 6.61], [2.34, 0.38, 0.96], [6.86, 4.67, 5.39], [8.6, 8.36, 5.76], [0.69, 5.56, 4.42], [5.76, 9.45, 9.38], [1.46, 5.95, 1.95], [6.8, 3.91, 7.7], [7.26, 1.7, 1.12], [7.02, 7.66, 10.49], [10.31, 7.44, 3.03], [6.2, 5.46, 0.77], [5.08, 6.64, 6.71], [5.83, 9.64, 1.52], [1.38, 1.53, 9.5], [4.81, 2.39, 8.39], [3.39, 5.83, 8.39], [5.13, 7.48, 2.46], [4.97, 3.05, 4.45], [9.69, 0.69, 8.68], [4.62, 0.09, 4.94], [7.91, 4.02, 1.19], [8.66, 2.76, 7.17], [2.75, 2.82, 0.86], [10.43, 9.58, 6.97], [7.42, 6.53, 6.96], [1.95, 0.76, 4.48], [2.28, 9.22, 5.53], [10.06, 7.31, 9.66], [6.57, 7.31, 4.76], [7.25, 3.27, 3.42], [9.52, 8.7, 1.11], [5.33, 3.45, 1.93], [0.85, 9.87, 2.93], [9.13, 3.76, 5.01], [4.65, 4.27, 6.7], [0.45, 7.87, 5.23], [8.75, 6.19, 4.74], [1.39, 7.92, 7.67], [5.79, 5.72, 8.82], [3.76, 9.07, 0.38], [7.25, 10.02, 4.62], [3.45, 1.8, 3.0], [2.52, 3.81, 5.13], [0.02, 3.18, 8.56], [3.79, 5.41, 1.88], [4.67, 0.29, 7.43], [2.35, 5.05, 0.02], [4.36, 4.16, 10.0], [8.47, 0.24, 2.58], [1.38, 8.41, 1.28], [10.46, 1.94, 3.47], [1.66, 3.64, 2.83], [7.05, 5.64, 2.98]], "Ga": [[7.78, 10.02, 0.23], [1.01, 9.51, 9.48], [9.81, 10.13, 4.61], [4.53, 6.89, 10.43], [8.77, 2.67, 9.92], [3.48, 1.85, 6.05]], "Ta": [[9.68, 4.62, 2.72], [2.55, 3.44, 7.99], [4.76, 5.57, 4.31], [2.46, 6.2, 6.12], [0.86, 5.57, 8.59], [3.78, 8.42, 8.13], [6.2, 9.15, 6.62], [4.77, 1.35, 0.46], [10.25, 0.6, 0.9], [8.32, 5.49, 9.19], [3.49, 9.61, 2.84], [5.93, 1.01, 3.13], [6.33, 1.88, 6.04], [7.74, 8.25, 2.8], [8.45, 8.67, 8.4], [0.33, 1.8, 6.23], [7.0, 0.98, 8.63]]}}, "density": {"method": "The volume that VASP's r²SCAN gave after the learned potential's quench.", "known_error": "Against 31 measured amorphous metals it was 3% high on average, and its root-mean-square error in a change was 9%.", "g_per_cm3": 10.8}}